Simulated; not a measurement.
{"formula": "Ti6ON2", "space_group": "P-31m", "property": "band gap", "method": {"name": "HSE06, without phonons or spin–orbit coupling", "program": "dft", "known_error": "In our tests HSE06 closed several narrow gaps, of up to 0.3 eV, and an optical one of 0.75 eV. A zero can also be false where the real crystal has a lower symmetry."}, "notes": ["The calculation keeps the crystal's symmetry, so it could miss a gap that needs orbitals or charges to order, or atoms to pair."], "structure": {"cell": {"a": 5.171, "c": 4.762}, "sites": [["Ti", "6k", 0.3373, 0, 0.2528], ["O", "1a", 0, 0, 0], ["N", "2c", "1/3", "2/3", 0]], "relaxed_in": "r²SCAN", "starting_structure": "a calculated one from the Alexandria database"}, "values": {"band_gap_eV": 0.0}, "ground_state": {"method": "r²SCAN", "program": "dft", "energy_above_hull_meV_per_atom": 15, "band_gap_eV": 0.0, "magnetic_order": "none"}, "run_times": {"this_property": ["HSE06 single point with band energies (9 atoms, 150 k-points, bands at 10 k-points): 81 s on 16 vCPUs (AMD EPYC).", "HSE06 single point (9 atoms, 150 k-points): 24 s on 16 vCPUs (AMD EPYC).", "Together these used 28 vCPU-minutes."]}}